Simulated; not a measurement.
{"formula": "Ba2NpO2(PO4)2", "space_group": "C2/m", "property": "effective masses", "method": {"name": "r²SCAN without spin–orbit coupling or phonons, as the bare bands' conductivity masses, averaged over each edge's carriers at 300 K", "program": "The DFT code and BoltzTraP2 26.3.1"}, "notes": ["A carrier's mass is the harmonic mean over directions.", "The distance to the next band is the least at one k-point, among the states within 0.1 eV of the edge.", "A density-of-states mass is that of one band with both spins which would hold as many carriers.", "The moments are held in their order, which a real crystal may have lost at 300 K. Another order, even of nearly the same energy, can halve or double a heavy mass.", "Values are capped at 50 mₑ. A heavier mass is only rough, and the interpolation's noise can make it far too light.", "In reality an actinide's 5f bands are much changed by spin–orbit coupling and by correlation, which are left out, so the figures for any edge that is made of them are only a rough guide.", "Coordinates of k are in the reciprocal axes of the conventional cell.", "The remaining notes are on the crystal's structure and ground state.", "A partly filled 5f shell has several states in r²SCAN, and a calculation can end in one that is up to 0.1 eV per atom above the lowest, with another gap and another ranking of the magnetic orders.", "The ground state's moments on neptunium are the spins alone, without the orbital moments that spin–orbit coupling brings. The real moments on neptunium, and their order, may be quite different, or they may vanish.", "r²SCAN puts the filled 5f levels of neptunium too high and the empty ones too low, so the real gap may be much wider than r²SCAN's, as it was by 1.5 to 2 eV in our tests of three dioxides.", "With spin–orbit coupling a gap in r²SCAN is usually too narrow, so it needn't be nearer the real one than the gap without.", "r²SCAN can choose the wrong magnetic order, or give one to a crystal that really has none."], "caution": "Some of these results are doubtful; see the notes after them.", "structure": {"cell": {"a": 12.574, "b": 5.456, "c": 7.008, "beta": 103.03}, "sites": [["Ba", "4i", 0.3375, 0, 0.2928], ["Np", "2a", 0, 0, 0], ["P", "4i", 0.3526, 0, 0.7755], ["O", "4i", 0.0297, 0, 0.7651], ["O", "4i", 0.2433, 0, 0.6291], ["O", "4i", 0.4483, 0, 0.6772], ["O", "8j", 0.1409, 0.2734, 0.0843]], "relaxed_in": "r²SCAN", "starting_structure": "a guess, made by putting other elements into another crystal's structure, and relaxing or resizing it with learned potentials"}, "values": {"electron_mass_mₑ": 10, "electron_masses_by_direction_mₑ": {"along b": 3.6, "at 4° from the normal to the bc plane": "over 50", "at 4° from c": "over 50"}, "electron_density_of_states_mass_mₑ": 11, "effective_density_of_conduction_states_at_300_K_per_cm3": 8.7e+20, "conduction_bottom_at": "zone-boundary point k = (1, 0, −0.5)", "distance_to_the_next_conduction_band_of_its_spin_eV": 0.0, "distance_to_the_conduction_bottom_of_the_other_spin_eV": 0.31, "hole_mass_mₑ": "over 50", "hole_masses_by_direction_mₑ": {"at 2° from c": "over 50", "at 2° from the normal to the bc plane": "over 50", "along b": "over 50"}, "hole_density_of_states_mass_mₑ": 28, "effective_density_of_valence_states_at_300_K_per_cm3": 3.7e+21, "valence_top_at": "zone-boundary point k = (0.5, 0.5, 0)", "distance_to_the_next_valence_band_of_its_spin_eV": 0.68, "distance_to_the_valence_top_of_the_other_spin_eV": 0.68}, "ground_state": {"method": "r²SCAN", "program": "dft", "energy_above_hull_meV_per_atom": 0, "magnetic_order": "ferromagnetic", "kind_of_order_is_decided_in_this_method": false}, "notes_on_the_results": {"notes": ["Electrons, whose edge lies at the zone-boundary point k = (1, 0, −0.5): 3.61 mₑ along b, 110 at 4° from the normal to the bc plane and 170 at 4° from c, with a harmonic mean of 10.3. Their density-of-states mass, that of one band with both spins which would hold as many carriers as all their valleys do, is 10.6 mₑ. At the edge's own wavevector, the next band of its spin lies 0.33 eV higher. Among the states within 0.1 eV of the edge, that vertical distance falls to zero. The other spin's edge lies about 0.31 eV higher.", "The valence band comes within 0.02 eV of its top at the zone-boundary point k = (1, 0, −0.5) too.", "Holes, whose edge lies at the zone-boundary point k = (0.5, 0.5, 0): 740 mₑ at 2° from c, 11000 at 2° from the normal to the bc plane and 18000 along b, with a harmonic mean of 2000. Their band comes within 0.02 eV of that edge at the zone-boundary point k = (1, 0, −0.5), where the gap counts as direct. Their density-of-states mass, that of one band with both spins which would hold as many carriers as all their valleys do, is 27.9 mₑ. At the edge's own wavevector, the next band of its spin lies 0.87 eV lower. Among the states within 0.1 eV of the edge, that vertical distance falls to about 0.68 eV. The other spin's edge lies about 0.68 eV lower.", "HSE06 puts the valence top at Γ, so the holes' masses may differ from these.", "The gap of these bands, 1.46 eV, is well under HSE06's, 3.70, so their edges may be other states than the real ones, or have other shapes.", "The remaining notes are on the crystal's structure and ground state.", "The magnetic order is undecided, since the lowest states are too close to rank with confidence.", "The gap depends on the order: in r²SCAN and on the same k-points, another state, with opposed spins and no net moment, has a gap that is 0.06 eV wider."], "on_the_method": {"known_error": "We have no test on magnets or on bands as narrow as its electrons' and holes', whose masses depend strongly on the functional, and whose real carriers often hop as small polarons."}}, "run_times": {"this_property": ["r²SCAN single point with band energies, 5 runs (15 atoms, 240 k-points, spin-polarised): from 25 s (bands at 134 k-points) to 2.4 min (bands at 320 k-points) on 16 vCPUs, summing to 5.2 min.", "BoltzTraP2, band interpolation and Boltzmann transport (15 atoms, 6 bands, 468 irreducible k-points): 10 s on 4 vCPUs (AMD EPYC).", "Together these used 85 vCPU-minutes."]}}